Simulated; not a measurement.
{"formula": "LaAl2", "space_group": "Fd-3m", "property": "dilute substitutional solute", "of": {"solute": "Mo"}, "method": {"name": "r²SCAN supercell, relaxed in a fixed cell and corrected for its strain", "program": "our DFT code", "known_error": "In pure non-magnetic metals, plain r²SCAN missed 22 measured heats of solution by 0.13 eV on average and up to 0.5, 32 changes of volume by 0.6 Å³ and up to 3.8, with transition metals' the worst, and 18 bindings with a vacancy by 0.07 eV and up to 0.2, and all three heats at saturation were 0.3 to 0.7 eV too high; no compound was checked."}, "notes": ["One atom of Mo took the place of one of Al or La in a supercell of 48 atoms that repeats every 11.5 Å, and the atoms were relaxed in the fixed cell. Each of two unlike sites was calculated."], "caution": "The crystal's structure or ground state is in some doubt; see the notes after the results.", "structure": {"origin_choice": 2, "cell": {"a": 8.134}, "sites": [["La", "8a", 0.125, 0.125, 0.125], ["Al", "16d", 0.5, 0.5, 0.5]], "relaxed_in": "r²SCAN", "starting_structure": "a calculated one from the Materials Project"}, "values": {"replaces": "Al", "heat_of_solution_from_its_element_eV": 0.73, "chemical_potential_of_the_replaced_atom_for_that_heat_from_its_element_eV": -0.69, "heat_of_solution_at_saturation_eV": 0.85, "change_of_volume_Å3_per_solute_atom": -4.4, "strongest_binding_with_a_neighbouring_vacancy_that_is_not_rare_at_that_chemical_potential_eV": -0.26, "that_vacancy_is_of": "Al"}, "ground_state": {"method": "r²SCAN", "program": "our DFT code", "energy_above_hull_meV_per_atom": 0, "magnetic_order": "none"}, "notes_on_the_results": {"notes": ["Its heat of solution on Al is 0.73 eV, counted from bcc Mo (space group Im-3m). That is for the growth of the host that favours the solute most, with a chemical potential, counted from the element at 0 K, of −0.69 eV for Al, in equilibrium with solid LaAl from the Materials Project. The heat would be 2.24 eV on La, in the growth that favours each. So those differences needn't be site preferences. The Mo prefers the site of Al to that of La by 2.29 eV where the host is grown poorest in Al, and the site of Al to that of La by 1.11 eV where it is poorest in La. At saturation the heat on Al is 0.85 eV, with chemical potentials, counted from the elements at 0 K, of −0.11 eV for Mo and −0.69 eV for Al, in equilibrium with solid LaAl from the Materials Project and solid Mo₃Al from the Materials Project. The higher the heat at saturation, the less dissolves.", "With the Mo on Al, relaxing moves the nearest atoms: 6 Al by 0.07 Å inwards; 6 La by 0.05 Å inwards. The Mo stays on the site, and as nearest neighbours has 6 Al at 2.81 Å and 6 La at 3.33 Å. By the cell's stress and the host's bulk modulus, each atom of Mo would shrink the crystal by 4.4 Å³, or 20% of a mean atom's volume. The Mo has next to no moment.", "On La the Mo would change the volume by −17.0 Å³, ends 0.65 Å off the site, has a moment of 1.51 μB, and has 1 La at 2.88 Å and 6 Al at 2.99 Å.", "Its binding energy with a vacancy of Al at 2.88 Å is −0.26 eV, so they repel. There the Mo, which is on Al, moves 0.08 Å away from the empty site. With other neighbours it is −0.16 eV for La at 3.37 Å. Each is counted from the solute and the vacancy in cells of their own, with every cell corrected for its strain. A lone vacancy takes 1.15 eV on Al and 1.97 eV on La, in the growth for which the heat of solution is given. A kind that takes over 0.3 eV more than the cheapest is rare, and its binding doesn't count.", "No site between the atoms was calculated. Each cell was relaxed again after the Mo, or a lone vacancy's neighbour, had been pushed 0.3 Å off its place, so that no symmetry could hold it. That lowered the cell's energy by 0.03 eV for the lone Mo on La, and the results above are for that form. A lower form may still have been missed. Zero-point motion and the entropy of vibrations are left out.", "The remaining notes are on the crystal's structure and ground state.", "Only estimates put some other structures of this formula higher, so one may still be lower. They rest partly on a stored DFT result in VASP's r²SCAN, shifted by a fit to the scale of our DFT code's r²SCAN, and partly on a structure that a learned potential relaxed, and DFT didn't."]}, "run_times": {"this_property": ["Choice of a supercell: 3 s on 16 vCPUs (AMD EPYC).", "Our DFT code, r²SCAN single point, 3 runs (6 atoms, 10×10×10 k-mesh): 8 to 9 s each on 4 vCPUs (AMD EPYC), summing to 25 s.", "Our DFT code, r²SCAN single point, 12 runs: from 15 s (48 atoms, 16 k-points, spin-polarised) to 1.8 min (48 atoms, 5×5×5 k-mesh, spin-polarised) on 16 vCPUs (AMD EPYC), summing to 11 min.", "Our DFT code, r²SCAN relaxation in a fixed cell, 20 runs (16 k-points): from 11 s (48 atoms, 3 steps) to 3.0 min (48 atoms, spin-polarised, 9 steps) on 16 vCPUs (AMD EPYC), summing to 11 min.", "Together these used 5.7 vCPU-hours.", "Its runs, timed or not, include those on the perfect crystal, but not any shared ones behind its elements' energies and its competing phases."]}}